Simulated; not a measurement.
{"formula": "CuSbS2", "space_group": "Pnma", "property": "relaxed structure and ground state", "method": {"name": "optB88-vdW", "program": "VASP 6.6.1", "in_general": "The crystal is relaxed with density functional theory in VASP, a plane-wave PAW code, using optB88-vdW, a nonlocal van der Waals functional, with spin. DFT starts from a learned potential's guess (PET-MAD or PET-OMat) where that lies near the starting structure, and from the starting structure too where the guess goes far. A few collinear magnetic orders are tried wherever a moment survives, and the relaxation keeps the starting symmetry unless such an order lowers it. All this is at 0 K, for perfectly ordered crystals, without zero-point energy, spin–orbit coupling or a Hubbard U. VASP gives the energies, forces and stresses, and our own optimiser moves the atoms and the cell, with the stress corrected for the finite cutoff."}, "structure": {"cell": {"a": 6.138, "b": 3.833, "c": 14.55}, "sites": [["Cu", "4c", 0.2504, 0.25, 0.173], ["Sb", "4c", 0.2695, 0.25, 0.9367], ["S", "4c", 0.1253, 0.25, 0.3225], ["S", "4c", 0.3733, 0.25, 0.5978]], "relaxed_in": "optB88-vdW", "starting_structure": "a measured one from the Crystallography Open Database", "before_relaxation": {"space_group": "Pnma", "cell": {"a": 6.016, "b": 3.797, "c": 14.499}, "sites": [["Cu", "4c", 0.2463, 0.25, 0.1721], ["Sb", "4c", 0.2755, 0.25, 0.9364], ["S", "4c", 0.131, 0.25, 0.3213], ["S", "4c", 0.376, 0.25, 0.596]]}}, "values": {"volume_Å3_per_atom": 21.39, "density_g_per_cm3": 4.84, "formation_energy_eV_per_atom": -0.31, "band_gap_eV": 0.8, "least_direct_gap_eV": 0.85, "magnetic_order": "none"}, "measured": ["Measured at an unlisted temperature: a = 6.016 Å, b = 3.797 Å and c = 14.499 Å (Razmara et al., Mineralogical Magazine, 1997; COD 9009503). The relaxed volume is 3.4% larger. In the measured cell, the relaxed fractional coordinates put every atom within 0.04 Å of its measured place."], "notes_on_the_results": {"notes": ["Relaxed CuSbS₂: space group Pnma, 16 atoms in the primitive cell, 21.39 Å³ per atom, 4.84 g/cm³", "Neighbours: Cu has 4 S (1 at 2.30, 1 at 2.31 and 2 at 2.33 Å) [CuS₄ tetrahedron]. Sb has 5 S (1 at 2.48, 2 at 2.62 and 2 at 3.15 Å) [SbS₃ trigonal pyramid; 1 more S at 3.74 Å]. S1 has 2 Cu at 2.30 and 2.31 Å (111° apart) and 2 Sb at 2.62 Å. S2 has 2 Cu at 2.33 Å and 3 Sb (1 at 2.48 and 2 at 3.15 Å). The shortest Cu–Sb distance is 3.44 Å, Cu–Cu 3.80 Å and Sb–Sb 3.83 Å.", "The strongest bonds, judged by their lengths, form layers, and the shortest contact between those is Sb–S at 3.15 Å. The longer bonds between the layers would make it count as three-dimensional if all were about 0.1 Å shorter, so calling it layered says little about how firmly the layers hold.", "Formation energy: −0.310 eV per atom, from fcc Cu (space group Fm-3m), rhombohedral Sb (space group R-3m) and orthorhombic S₈ (space group Fddd).", "Magnetism: no moments survive from a start with parallel spins.", "Band gap (optB88-vdW): 0.80 eV, indirect, from Γ to a point near k = (0.5, 0.46, 0.5). The least direct gap is 0.85 eV, at a point near k = (0.13, 0, 0). Here k is in the reciprocal axes of the conventional cell."]}, "run_times": {"this_calculation": ["VASP, optB88-vdW single point, 2 runs (16 atoms): 73 s (16 k-points, spin-polarised, light settings) and 2.4 min (64 k-points) on 32 vCPUs (AMD EPYC).", "The learned potential PET-OMat, finite-difference Hessian to precondition DFT's relaxation, 2 runs (16 atoms): 9 to 12 s each on 4 vCPUs (AMD EPYC).", "VASP, optB88-vdW relaxation, 2 runs (16 atoms): 5.6 min (64 k-points, 3 steps) and 5.9 min (30 k-points, 5 steps) on 32 vCPUs (AMD EPYC).", "VASP, optB88-vdW single point with band energies (16 atoms, 64 k-points, bands at 137 k-points): 5.5 min on 32 vCPUs (Intel Xeon).", "Together these used 11 vCPU-hours."]}}